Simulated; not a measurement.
{"formula": "InGa6Sn", "space_group": "Amm2", "property": "Bader charges", "method": {"name": "r²SCAN, with Bader's analysis of the density", "program": "our DFT code", "known_error": "In our tests on over 100 crystals, our DFT code's and VASP's mean charges of an element differed by 0.01 e in the median, and by about 0.3 e at most, in perchlorates, where our DFT code's match a calculation with all the electrons."}, "notes": ["Sites are numbered by element in the order of the structure's list, and are given only where an element's atoms differ by 0.05 e or more.", "A Bader charge is not an oxidation state: in a salt it's usually smaller, and in an alloy it also counts how the atoms share the space.", "Our own script averages the atoms' charges, and gives any maximum of the density on a bond between two like atoms of a non-metal or metalloid to those atoms.", "Electrons between the atoms, as in an electride, count as an atom's unless the density has a maximum there.", "The values leave out spin–orbit coupling.", "The remaining notes are on the crystal's structure and ground state.", "r²SCAN puts grey tin, the reference for Sn, about 0.1 eV per atom too far below white tin, the metal (against the real difference in Mehl et al., arXiv:2010.07168). So a metal's formation energy can be about 0.1 eV too high for each Sn atom, as our fit to measured intermetallics also finds, with a wide scatter. That changes its energy above the hull only where elemental Sn is a competing phase."], "caution": "The crystal's structure or ground state is in some doubt; see the notes after the results.", "values": {"mean_charges_e": {"In": 0.24, "Ga": -0.06, "Sn": 0.12}, "charges_of_unlike_sites_e": {"Ga1": 0.02, "Ga2": 0.02, "Ga3": -0.1, "Ga4": -0.1}, "mean_basin_volumes_Å3": {"In": 22.5, "Ga": 19.7, "Sn": 24.3}}, "structure": {"cell": {"a": 5.44, "b": 6.717, "c": 9.041}, "sites": [["In", "2a", 0, 0, 0], ["Ga", "2a", 0, 0, 0.4276], ["Ga", "2b", 0.5, 0, 0.8293], ["Ga", "4d", 0, 0.1955, 0.7125], ["Ga", "4e", 0.5, 0.303, 0.6268], ["Sn", "2b", 0.5, 0, 0.4131]], "relaxed_in": "r²SCAN", "starting_structure": "a calculated one from the Alexandria database"}, "ground_state": {"method": "r²SCAN", "program": "our DFT code", "energy_above_hull_meV_per_atom": 132, "magnetic_order": "none"}, "notes_on_the_results": {"notes": ["The remaining notes are on the crystal's structure and ground state.", "The crystal's relaxation moved far from the starting structure."]}, "run_times": {"this_property": ["Our DFT code, r²SCAN single point with Bader charges (8 atoms, 576 k-points): 45 s on 4 vCPUs (AMD EPYC)."]}}